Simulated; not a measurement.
{"formula": "Ca3IrIn3Ge2", "space_group": "P-62m", "property": "relaxed structure and formation energy", "method": {"name": "r²SCAN", "program": "dft", "known_error": "On alloys and other crystals with few anions or none in our tests, it missed measured formation enthalpies by 0.05 eV per atom and volumes by 1.5% on average. Its competing phases and elements may have used any of our builds. Put on one zero, their energies agreed within 0.13 meV per atom in nine of ten, but about one magnetic run in fifty ended in another state."}, "notes": ["A learned potential took the relaxation's first steps, and DFT finished it. No distortion of lower symmetry was looked for, except any that an order of spins or orbitals brings, so the crystal may be unstable against one.", "The values with spin–orbit coupling rest on a further run, with no atom moved. All the others leave it out.", "The hull is built from a list of measured and predicted phases of these elements, in the same method. Most of those were relaxed by a learned potential and then loosely by DFT, which in a few left the potential's cell as it was.", "In our tests the cohesive energies of 22 transition metals missed by 0.4 eV per atom on average, and a compound carries its elements' errors in proportion.", "The states at the Fermi level are averaged over about 0.1 eV.", "The formation energy is relative to fcc Ca, fcc Ir, tetragonal In and diamond Ge.", "Our list of phases has no other structure of this formula, so none was compared."], "structure": {"cell": {"a": 7.333, "c": 4.397}, "sites": [["Ca", "3f", 0.413, 0, 0], ["Ir", "1a", 0, 0, 0], ["In", "3g", 0.7577, 0, 0.5], ["Ge", "2d", "1/3", "2/3", 0.5]], "relaxed_in": "r²SCAN", "before_relaxation": {"source": "a calculated one from the Alexandria database", "space_group": "P-62m", "cell": {"a": 7.383, "c": 4.439}, "sites": [["Ca", "3f", 0.4125, 0, 0], ["Ir", "1a", 0, 0, 0], ["In", "3g", 0.7575, 0, 0.5], ["Ge", "2d", "1/3", "2/3", 0.5]]}}, "values": {"formation_energy_eV_per_atom": -0.636, "energy_above_hull_meV_per_atom": 34, "cohesive_energy_eV_per_atom": 3.78, "band_gap_eV": 0.0, "states_at_fermi_level_per_eV_per_atom": 0.66, "unenhanced_sommerfeld_coefficient_mJ_per_K2_per_mol_of_atoms": 1.55, "density_g_per_cm3": 6.51, "volume_Å3_per_atom": 22.75, "magnetic_order": "none", "formation_energy_with_spin_orbit_eV_per_atom": -0.633, "band_gap_with_spin_orbit_eV": 0.0, "states_at_fermi_level_with_spin_orbit_per_eV_per_atom": 0.66, "dimensions_of_bonding": 3, "is_polar": false, "nearest_neighbours_Å": {"Ir–In": 2.83, "In–Ge": 2.84, "Ca–Ir": 3.03}, "neighbours": {"Ca": "1 Ir at 3.03 Å, 4 Ge at 3.12 Å, 6 In (2 at 3.35 and 4 at 3.43 Å) and 4 Ca at 3.83 Å", "Ir": "6 In at 2.83 Å and 3 Ca at 3.03 Å", "In": "2 Ir at 2.83 Å, 2 Ge at 2.84 Å, 2 In at 3.08 Å and 6 Ca (2 at 3.35 and 4 at 3.43 Å)", "Ge": "3 In at 2.84 Å and 6 Ca at 3.12 Å"}, "lowest_mixture_of_other_formulas": [{"formula": "CaIn2", "space_group": "P6_3/mmc", "share_of_atoms": 0.5, "formation_energy_eV_per_atom": -0.594, "structure_is_from": "the Materials Project"}, {"formula": "CaIr2Ge2", "space_group": "I4/mmm", "share_of_atoms": 0.278, "formation_energy_eV_per_atom": -0.736, "structure_is_from": "the Materials Project"}, {"formula": "CaGe", "space_group": "Cmcm", "share_of_atoms": 0.222, "formation_energy_eV_per_atom": -0.757, "structure_is_from": "the Materials Project"}], "energy_above_that_mixture_meV_per_atom": 34}, "notes_on_the_results": {"notes": ["No moments survive from a start with parallel spins."]}, "run_times": {"relaxation_and_ground_state": ["The learned potential PET-MAD, first guess at the structure, which DFT may not use (9 atoms): 11 s on 4 vCPUs (Intel Xeon).", "r²SCAN single point, 4 runs (9 atoms): from 11 s (200 k-points, light settings) to 22 s (54 k-points, spin-polarised) on 4 vCPUs (AMD EPYC), summing to 72 s.", "r²SCAN relaxation (9 atoms, 225 k-points, 4 steps): 22 s on 4 vCPUs (AMD EPYC).", "r²SCAN relaxation (9 atoms, 539 k-points, 4 steps): 16 s on 16 vCPUs (AMD EPYC).", "r²SCAN single point with band energies (9 atoms, 243 k-points, bands at 116 k-points): 16 s on 16 vCPUs (AMD EPYC).", "r²SCAN single point with density of states (9 atoms, 112 k-points, 896-point k-mesh for the density of states): 22 s on 4 vCPUs (AMD EPYC).", "r²SCAN+SOC single point with density of states (9 atoms, 112 k-points, 896-point k-mesh for the density of states): 28 s on 16 vCPUs (AMD EPYC).", "Together these used 24 vCPU-minutes."]}}